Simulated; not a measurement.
{"formula": "Ag5BiF8", "space_group": "I-4m2", "property": "lattice thermal conductivity", "of": {"temperature_K": 300}, "method": {"name": "harmonic phonons by finite displacements in r²SCAN", "program": "Our DFT code for the forces and phonopy 4.13 for the interpolation, with our own scripts for the force constants and sums", "known_error": "In our tests of r²SCAN, 11 of 136 crystals with a measured structure had an imaginary mode, and in 7 crystals whose lowest mode was at 20i to 73i cm⁻¹, VASP's lay within 9 cm⁻¹ of it."}, "notes": ["The vibrations are calculated without spin–orbit coupling, which can shift them with such heavy atoms.", "The remaining notes are on the crystal's structure and ground state.", "r²SCAN puts Cu's and Ag's filled d levels too high, so such a compound's gap is typically 1 to 2 eV too narrow, and can close."], "caution": "Some of these results are doubtful; see the notes after them.", "values": {"conductivity_W_per_m_K": null}, "structure": {"cell": {"a": 7.478, "c": 7.419}, "sites": [["Ag", "2a", 0, 0, 0], ["Ag", "8i", 0.249, 0, 0.328], ["Bi", "2c", 0, 0.5, 0.25], ["F", "8i", 0.2051, 0, 0.6539], ["F", "8i", 0.3168, 0, 0.0143]], "relaxed_in": "r²SCAN", "starting_structure": "a calculated one from the Alexandria database"}, "ground_state": {"method": "r²SCAN", "program": "our DFT code", "energy_above_hull_meV_per_atom": 7, "magnetic_order": "none"}, "notes_on_the_results": {"notes": ["No conductivity was calculated, since the Boltzmann equation needs every phonon to be real.", "There are imaginary modes at 1 of the 4 wavevectors that were calculated. The lowest calculated mode is 15i cm⁻¹ at Γ. It has 86% of its kinetic energy on Ag and 14% on F, and moves the atoms mostly perpendicular to c. Ag moves furthest. So the crystal would probably distort at 0 K, unless zero-point motion prevents it. Heat can make such a structure stable, which harmonic phonons can't show.", "The remaining notes are on the crystal's structure and ground state.", "Another structure of this formula, one built by analogy with a form of TlAg₅F₈, in space group I-4, lies 6 meV per atom below the crystal."]}, "run_times": {"this_property": ["Our DFT code, r²SCAN single point (14 atoms, 6×6×6 k-mesh): 23 s on 4 vCPUs (AMD EPYC).", "Our DFT code, r²SCAN single point, 59 runs: from 16 s (14 atoms, 6×6×6 k-mesh) to 72 s (28 atoms, 108 k-points) on 16 vCPUs (AMD EPYC), summing to 46 min.", "Our DFT code, r²SCAN DFPT permittivity and Born charges with their ground state (14 atoms, 72 k-points, further k-points of its own for the field's response): 57 s on 4 vCPUs (AMD EPYC).", "phonopy, phonon spectrum and thermal properties from given force constants (14 atoms): 3 s on 4 vCPUs (AMD EPYC).", "phonopy, phonon density of states from given force constants (14 atoms): 2 s on 4 vCPUs (AMD EPYC).", "Together these used 12 vCPU-hours."]}}